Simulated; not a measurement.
{"formula": "Mn2InPaO6", "space_group": "R3", "property": "magnetic ground state among collinear orders", "method": {"name": "r²SCAN+U (U = 1.7 eV on Mn)", "program": "dft", "known_error": "On oxides and halides with a U in our tests, it told rightly whether a magnet has a net moment or is an antiferromagnet in 158 of 184, missed measured ordered moments by 0.3 μB on average, and gave an order to 10 of 11 that really have none."}, "notes": ["The moments are spins alone, and a site's is that within a sphere whose radius is about 0.4 of its atom's shortest bond.", "A label such as Mn1 counts that element's sites, in the structure's order.", "The values with spin–orbit coupling rest on a further run, with no atom moved and the spins started along c. All the others leave it out.", "Few compounds of Pa have been made, so a missing competing phase is likelier than usual.", "In our tests on oxides of divalent Mn or Ni, the gap in r²SCAN with a U was mostly too narrow, by up to 1.8 eV."], "caution": "Some of these results are doubtful; see the notes after them.", "structure": {"cell": {"a": 5.536, "c": 14.766}, "sites": [["Mn", "3a", 0, 0, 0], ["Mn", "3a", 0, 0, 0.5004], ["In", "3a", 0, 0, 0.7153], ["Pa", "3a", 0, 0, 0.2148], ["O", "9b", -0.0044, 0.6971, 0.6158], ["O", "9b", 0.0367, 0.3609, 0.7831]], "relaxed_in": "r²SCAN+U (U = 1.7 eV on Mn)", "starting_structure": "a calculated one from the Alexandria database"}, "values": {"magnetic_order": "ferrimagnetic", "kind_of_order_is_decided_in_this_method": true, "net_moment_μB_per_formula_unit": 0.0, "site_moments_μB": {"Mn1": 4.14, "Mn2": -4.15}, "with_spin_orbit": {"sizes_of_spin_moments_μB": {"Mn": 4.15}}, "without_it_on_the_same_k_points": {"sizes_of_spin_moments_μB": {"Mn": 4.15}}, "list_of_orders": [{"order": "the ground state's order (spins opposed in all of the Mn1–Mn2 pairs at 4.03 Å and none of the Mn1–Mn1 pairs at 5.54 Å)", "energy_meV_per_magnetic_atom": -27}, {"order": "spins opposed in 2/3 of the Mn1–Mn2 pairs at 4.03 Å and 2/3 of the Mn1–Mn1 pairs at 5.54 Å", "energy_meV_per_magnetic_atom": -18.7}, {"order": "spins opposed in half of the Mn1–Mn2 pairs at 4.03 Å and none of the Mn1–Mn1 pairs at 5.54 Å", "energy_meV_per_magnetic_atom": -16.4}, {"order": "parallel spins", "energy_meV_per_magnetic_atom": 0}]}, "ground_state": {"method": "r²SCAN+U", "program": "dft", "energy_above_hull_meV_per_atom": 48}, "notes_on_the_results": {"notes": ["By their coarse meshes of k-points, the list's energies can be several meV off.", "Its opposed Mn moments are equal, as in an antiferromagnet, and it counts as ferrimagnetic only because no symmetry relates their sites. Spins are opposed in all of the Mn1–Mn2 pairs at 4.03 Å and in none of the Mn1–Mn1 pairs at 5.54 Å.", "This is the lowest state found from eight collinear starts. The list's distances and energies, per Mn, are from rougher runs with fewer k-points, on the structure relaxed from parallel spins. With the full k-points, and relaxed only where that promised a gain, this state lies 27 meV per Mn below parallel spins. Relaxing this order promised next to no gain, so its structure is the one to which the parallel start relaxed. The list leaves out further states, from −15.0 up."]}}